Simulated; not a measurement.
{"formula": "Ti4Ru5Zn", "space_group": "P4/mmm", "property": "relaxed structure and formation energy", "method": {"name": "r²SCAN", "program": "dft", "known_error": "On alloys and other crystals with few anions or none in our tests, it missed measured formation enthalpies by 0.05 eV per atom and volumes by 1.5% on average. Its competing phases and elements may have used any of our builds. Put on one zero, their energies agreed within 0.13 meV per atom in nine of ten, but about one magnetic run in fifty ended in another state."}, "notes": ["A learned potential took the relaxation's first steps, and DFT finished it. No distortion of lower symmetry was looked for, except any that an order of spins or orbitals brings, so the crystal may be unstable against one.", "The hull is built from a list of measured and predicted phases of these elements, in the same method. Most of those were relaxed by a learned potential and then loosely by DFT, which in a few left the potential's cell as it was.", "In our tests the cohesive energies of 22 transition metals missed by 0.4 eV per atom on average, and a compound carries its elements' errors in proportion.", "The states at the Fermi level are averaged over about 0.1 eV.", "A label such as Ti1 counts that element's sites, in the structure's order.", "The formation energy is relative to ω-Ti (lower in r²SCAN than its usual form), hcp Ru and hcp Zn.", "Our list of phases has no other structure of this formula, so none was compared."], "values": {"formation_energy_eV_per_atom": -0.692, "energy_above_hull_meV_per_atom": 2, "cohesive_energy_eV_per_atom": 5.86, "band_gap_eV": 0.0, "states_at_fermi_level_per_eV_per_atom": 0.42, "unenhanced_sommerfeld_coefficient_mJ_per_K2_per_mol_of_atoms": 1.0, "density_g_per_cm3": 8.91, "volume_Å3_per_atom": 14.21, "magnetic_order": "none", "dimensions_of_bonding": 3, "is_polar": false, "nearest_neighbours_Å": {"Ti–Ru": 2.57, "Ru–Zn": 2.65}, "neighbours": {"Ti1": "8 Ru (4 at 2.62 and 4 at 2.67 Å) and 6 Ti (4 at 3.07, 1 at 3.10 and 1 at 3.11 Å)", "Ti2": "8 Ru (4 at 2.57 and 4 at 2.71 Å), 1 Zn at 2.90 Å and 5 Ti (4 at 3.07 and 1 at 3.10 Å)", "Ru1": "8 Ti at 2.67 Å and 6 Ru (2 at 3.03 and 4 at 3.07 Å)", "Ru2": "8 Ti (4 at 2.62 and 4 at 2.71 Å) and 6 Ru (1 at 3.01, 1 at 3.03 and 4 at 3.07 Å)", "Ru3": "4 Ti at 2.57 Å, 4 Zn at 2.65 Å and 6 Ru (1 at 3.01, 1 at 3.04 and 4 at 3.07 Å)", "Zn": "8 Ru at 2.65 Å, 2 Ti at 2.90 Å and 4 Zn at 3.07 Å"}, "lowest_mixture_of_other_formulas": [{"formula": "TiRu", "space_group": "Pm-3m", "share_of_atoms": 0.8, "formation_energy_eV_per_atom": -0.839, "structure_is_from": "the Materials Project"}, {"formula": "RuZn3", "space_group": "I4/mmm", "share_of_atoms": 0.133, "formation_energy_eV_per_atom": -0.175, "structure_is_from": "the Materials Project"}, {"formula": "Ru", "share_of_atoms": 0.067}], "energy_above_that_mixture_meV_per_atom": 2}, "structure": {"cell": {"a": 3.066, "c": 15.115}, "sites": [["Ti", "2g", 0, 0, 0.1028], ["Ti", "2g", 0, 0, 0.308], ["Ru", "1c", 0.5, 0.5, 0], ["Ru", "2h", 0.5, 0.5, 0.2004], ["Ru", "2h", 0.5, 0.5, 0.3996], ["Zn", "1b", 0, 0, 0.5]], "relaxed_in": "r²SCAN", "before_relaxation": {"source": "a calculated one from the Alexandria database", "space_group": "P4/mmm", "cell": {"a": 3.083, "c": 15.25}, "sites": [["Ti", "2g", 0, 0, 0.1024], ["Ti", "2g", 0, 0, 0.3071], ["Ru", "1c", 0.5, 0.5, 0], ["Ru", "2h", 0.5, 0.5, 0.2002], ["Ru", "2h", 0.5, 0.5, 0.3991], ["Zn", "1b", 0, 0, 0.5]]}}, "notes_on_the_results": {"notes": ["No lower state came from starting with parallel or opposed spins."]}, "run_times": {"relaxation_and_ground_state": ["The learned potential PET-MAD, first guess at the structure, which DFT may not use (10 atoms): 14 s on 4 vCPUs (Intel Xeon).", "r²SCAN single point, 7 runs (10 atoms): from 9 s (256 k-points, light settings) to 26 s (256 k-points, spin-polarised, light settings) on 4 vCPUs (AMD EPYC), summing to 1.9 min.", "r²SCAN single point, 4 runs (20 atoms, 128 k-points, spin-polarised, light settings): 11 to 15 s each on 16 vCPUs (AMD EPYC), summing to 54 s.", "r²SCAN relaxation, 2 runs (10 atoms): 9 s (288 k-points, 6 steps) and 12 s (676 k-points, 4 steps) on 16 vCPUs (AMD EPYC).", "r²SCAN single point with band energies (10 atoms, 324 k-points, bands at 162 k-points): 9 s on 16 vCPUs (AMD EPYC).", "Together these used 31 vCPU-minutes."]}}